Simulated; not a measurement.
{"formula": "Tl4HfTe4", "space_group": "R-3", "property": "Bader charges", "method": {"name": "r²SCAN+rVV10, with Bader's analysis of the density", "program": "our DFT code", "known_error": "In our tests on over 100 crystals, our DFT code's and VASP's mean charges of an element differed by 0.01 e in the median, and by about 0.3 e at most, in perchlorates, where our DFT code's match a calculation with all the electrons."}, "notes": ["Sites are numbered by element in the order of the structure's list, and are given only where an element's atoms differ by 0.05 e or more.", "A Bader charge is not an oxidation state: in a salt it's usually smaller, and in an alloy it also counts how the atoms share the space.", "Our own script averages the atoms' charges, and gives any maximum of the density on a bond between two like atoms of a non-metal or metalloid to those atoms.", "The values leave out spin–orbit coupling.", "The remaining notes are on the crystal's structure and ground state.", "Without spin–orbit coupling, a narrow gap in r²SCAN+rVV10 of a compound of Sb, Te, Hg or Tl can be too wide as well as too narrow.", "With spin–orbit coupling a gap in r²SCAN+rVV10 is usually too narrow, so it needn't be nearer the real one than the gap without."], "caution": "The crystal's structure or ground state is in some doubt; see the notes after the results.", "values": {"mean_charges_e": {"Tl": 0.43, "Hf": 1.82, "Te": -0.89}, "charges_of_unlike_sites_e": {"Te1": -0.94, "Te2": -0.84}, "mean_basin_volumes_Å3": {"Tl": 30.0, "Hf": 15.3, "Te": 39.4}}, "structure": {"cell": {"a": 14.659, "c": 14.183}, "sites": [["Tl", "18f", 0.051, 0.4403, 0.5778], ["Tl", "18f", 0.0631, 0.2585, 0.4249], ["Hf", "3a", 0, 0, 0], ["Hf", "6c", 0, 0, 0.2554], ["Te", "18f", 0.0348, 0.1731, 0.1235], ["Te", "18f", 0.0435, 0.1883, 0.6503]], "relaxed_in": "r²SCAN+rVV10", "starting_structure": "a calculated one from the Materials Project"}, "ground_state": {"method": "r²SCAN+rVV10", "program": "our DFT code", "energy_above_hull_meV_per_atom": 0, "magnetic_order": "none"}, "notes_on_the_results": {"notes": ["The remaining notes are on the crystal's structure and ground state.", "The ground state's band edges weren't searched for again with spin–orbit coupling, so its gap with that may be too wide."]}, "run_times": {"this_property": ["Our DFT code, r²SCAN+rVV10 single point with Bader charges (27 atoms, 54 k-points): 38 s on 16 vCPUs (AMD EPYC)."]}}